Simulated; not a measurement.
{"formula": "TlBaPSe4", "space_group": "P2_1/m", "property": "refractive index and optical absorption", "method": {"name": "r²SCAN+rVV10 by independent particles, moved to HSE06's gap, without excitons, local fields, phonons or spin–orbit coupling", "program": "dft", "known_error": "In our tests on 54 crystals with direct gaps over 1.2 eV, it missed the refractive index measured below the gap by 3% on average, while Abbe numbers were about a quarter too high, and absorption near the edge was often only half the measured."}, "notes": ["Local fields, which are strong in a molecule or a molecular ion, would lower the index most along its bonds, and can halve the birefringence. If p, d or f levels of Tl form a band edge, spin–orbit coupling mixes them, which can brighten a weak or forbidden transition, though not one that parity forbids, and can shrink the spread between polarisations.", "The onsets share the error of HSE06's gap. In our tests on 150 semiconductors to which it gave 1 to 4 eV, HSE06 missed the measured gap by 0.3 eV on average, and was up to about 1 eV too narrow in ionic ones.", "Coordinates of k are in the reciprocal axes of the conventional cell.", "The remaining notes are on the crystal's structure and ground state.", "The gap in r²SCAN+rVV10 is typically 20 to 30% too narrow, by our tests."], "caution": "Some of these results are doubtful; see the notes after them.", "structure": {"cell": {"a": 6.859, "b": 6.985, "c": 9.107, "beta": 108.26}, "sites": [["Tl", "2e", 0.2055, 0.25, 0.414], ["Ba", "2e", 0.281, 0.25, 0.9627], ["P", "2e", 0.6825, 0.25, 0.7749], ["Se", "2e", 0.8293, 0.25, 0.0322], ["Se", "2e", 0.9007, 0.25, 0.6447], ["Se", "4f", 0.4779, 0.5015, 0.7172]], "relaxed_in": "r²SCAN+rVV10", "starting_structure": "a calculated one from the Alexandria database"}, "values": {"refractive_index_at_long_wavelengths": 2.51, "electronic_permittivity": 6.32, "refractive_index_at_589_nm": 2.73, "refractive_index_at_589_nm_by_polarisation": {"perpendicular to the bc plane": 2.66, "along b": 2.75, "along c": 2.78}, "birefringence_at_long_wavelengths": 0.079, "birefringence_at_589_nm": 0.119, "abbe_number": null, "onset_of_direct_absorption_at_1_per_μm_eV": 2.52, "onset_above_band_gap_eV": 0.53, "onset_of_direct_absorption_at_10_per_μm_eV": 3.09, "direct_absorption_at_589_nm_per_μm": 0, "efficiency_of_an_ideal_solar_cell_0.5_μm_thick_by_direct_absorption_percent": 10.1}, "ground_state": {"method": "r²SCAN+rVV10", "program": "dft", "energy_above_hull_meV_per_atom": 9, "magnetic_order": "none"}, "notes_on_the_results": {"notes": ["Every transition is moved up by 0.52 eV, which makes the least direct gap 2.02 eV, as in HSE06. The band gap in HSE06 is 1.99 eV, and without phonons nothing is absorbed between the two.", "The transition across r²SCAN+rVV10's least direct gap, at the zone-boundary point k = (0.5, 0, −0.5), is forbidden or nearly so: its Kane energy 2|p|²/m is under 0.01 eV. The first transition at that point whose mean Kane energy is 1 eV or more lies 1.26 eV higher.", "Direct absorption that is under 1 per μm, but can still matter in a thick piece, begins at the least direct gap of 2.02 eV.", "Some polarisation reaches 1 per μm at 2.43 eV, and at 2.72 eV all of them do, a spread of 0.30 eV. The first polarisation lies along b and the last nearly perpendicular to the bc plane, 90° apart.", "Up to 9 eV, the mean ε₂, smoothed by 0.1 eV, has a peak of 9.3 at 5.4 eV.", "The mean index rises by 0.2398 from 656 to 486 nm, for an Abbe number of 7.2, which doesn't count, since the crystal absorbs at or near those wavelengths.", "Sunlight (AM1.5G) offers 14.7 mA/cm² above the band gap of 1.99 eV, of which a film 500 nm thick on a mirror, with no reflection at its front, absorbs 6.6. With only the radiative loss of a perfect absorber with that gap, a film's efficiency would be 10.1%.", "Spin–orbit coupling, which is left out, narrows the least direct gap by 0.06 eV, and may move the onsets by as much."]}, "run_times": {"this_property": ["HSE06 single point with band energies (14 atoms, 36 k-points, bands at 7 k-points): 44 s on 16 vCPUs (Intel Xeon).", "r²SCAN+rVV10 single point with independent-particle optics (14 atoms, 48 k-points, 24-point k-mesh for the optics, 175 bands, k·p interpolation between the k-points): 2.9 min on 4 vCPUs (Intel Xeon).", "r²SCAN+rVV10 single point with independent-particle optics (14 atoms, 48 k-points, 1 k-point for the optics, 37 empty bands): 76 s on 4 vCPUs (Intel Xeon).", "Together these used 28 vCPU-minutes."]}}